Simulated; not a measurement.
{"formula": "LiI", "space_group": "Fm-3m", "property": "relaxed structure and ground state", "method": {"name": "PBE", "program": "dft", "in_general": "The crystal is relaxed with density functional theory in a plane-wave PAW code, using PBE, a GGA functional, with spin. DFT starts from a learned potential's guess (PET-MAD or PET-OMat) where that lies near the starting structure, and from the starting structure too where the guess goes far. A few collinear magnetic orders are tried wherever a moment survives, and the relaxation keeps the starting symmetry unless such an order lowers it. All this is at 0 K, for perfectly ordered crystals, without zero-point energy, spin–orbit coupling, a Hubbard U or long-range dispersion forces.", "caveats": ["Spin–orbit coupling, which is left out, may narrow this gap. In our tests on 207 iodides, pooled over methods from PBE and r²SCAN to hybrids and G₀W₀, it took 0.2 eV off the gap in the median, and up to 0.5."]}, "values": {"volume_Å3_per_atom": 27.26, "density_g_per_cm3": 4.08, "formation_energy_eV_per_atom": -1.202, "band_gap_eV": 4.25, "least_direct_gap_eV": 4.26, "magnetic_order": "none"}, "structure": {"cell": {"a": 6.019}, "sites": [["Li", "4a", 0, 0, 0], ["I", "4b", 0.5, 0.5, 0.5]], "relaxed_in": "PBE", "starting_structure": "a measured one from the Crystallography Open Database", "before_relaxation": {"space_group": "Fm-3m", "cell": {"a": 6}, "sites": [["Li", "4a", 0, 0, 0], ["I", "4b", 0.5, 0.5, 0.5]]}}, "measured": ["Measured at an unlisted temperature: a = 6.000 Å (Wyckoff, Crystal Structures, volume 1, 1963; COD 9008669). The relaxed volume is 0.9% larger."], "notes_on_the_results": {"notes": ["Relaxed LiI: space group Fm-3m, 2 atoms in the primitive cell, 27.26 Å³ per atom, 4.08 g/cm³", "Neighbours: Li has 6 I at 3.01 Å [LiI₆ octahedron]. I has 6 Li at 3.01 Å.", "Formation energy: −1.202 eV per atom, from bcc Li (space group Im-3m) and solid I₂ (space group Cmce).", "Magnetism: no moments survive from a start with parallel spins.", "Band gap (PBE): 4.25 eV, indirect, from a point near k = (0.17, 0.17, 0) to Γ. At their nearest, the two edges' k-points lie 0.25 Å⁻¹ apart. The least direct gap is 4.26 eV, at Γ. Spin–orbit coupling, which is left out, may narrow this gap. In our tests on 207 iodides, pooled over methods from PBE and r²SCAN to hybrids and G₀W₀, it took 0.2 eV off the gap in the median, and up to 0.5. Here k is in the reciprocal axes of the conventional cell."]}, "run_times": {"this_calculation": ["PBE single point, 2 runs (2 atoms): 1 s (6×6×6 k-mesh, spin-polarised) and 2 s (9×9×9 k-mesh) on 4 vCPUs (Intel Xeon).", "PBE relaxation (2 atoms, 6×6×6 k-mesh, 3 steps): 1 s on 4 vCPUs (Intel Xeon).", "PBE single point with band energies, 2 runs (2 atoms, 6×6×6 k-mesh): 1 s (bands at 46 k-points) and 2 s (bands at 11 k-points) on 4 vCPUs (Intel Xeon).", "Together these used 28 vCPU-seconds."]}}